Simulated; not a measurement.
{"formula": "Ba2InNpO6", "space_group": "Fm-3m", "property": "effective masses", "method": {"name": "r²SCAN without spin–orbit coupling or phonons, as the bare bands' conductivity masses, averaged over each edge's carriers at 300 K", "program": "The DFT code and BoltzTraP2 26.3.1"}, "notes": ["The distance to the next band is the least at one k-point, among the states within 0.1 eV of the edge.", "The masses are averaged over magnetic domains.", "The moments are held in their order, which a real crystal may have lost at 300 K. Another order, even of nearly the same energy, can halve or double a heavy mass.", "In reality an actinide's 5f bands are much changed by spin–orbit coupling and by correlation, which are left out, so the figures for any edge that is made of them are only a rough guide.", "The remaining notes are on the crystal's structure and ground state.", "A partly filled 5f shell has several states in r²SCAN, and a calculation can end in one that is up to 0.1 eV per atom above the lowest, with another gap and another ranking of the magnetic orders.", "The ground state's moments on neptunium are the spins alone, without the orbital moments that spin–orbit coupling brings. The real moments on neptunium, and their order, may be quite different, or they may vanish.", "r²SCAN puts the filled 5f levels of neptunium too high and the empty ones too low, so the real gap may be much wider than r²SCAN's, as it was by 1.5 to 2 eV in our tests of three dioxides.", "With spin–orbit coupling a gap in r²SCAN is usually too narrow, so it needn't be nearer the real one than the gap without.", "r²SCAN can choose the wrong magnetic order, or give one to a crystal that really has none."], "caution": "Some of these results are doubtful; see the notes after them.", "structure": {"cell": {"a": 8.565}, "sites": [["Ba", "8c", 0.25, 0.25, 0.25], ["In", "4a", 0, 0, 0], ["Np", "4b", 0.5, 0.5, 0.5], ["O", "24e", 0.2516, 0, 0]], "relaxed_in": "r²SCAN", "starting_structure": "a calculated one from the Alexandria database"}, "values": {"electron_mass_mₑ": 2.3, "electron_density_of_states_mass_mₑ": 7.1, "effective_density_of_conduction_states_at_300_K_per_cm3": 4.7e+20, "distance_to_the_next_conduction_band_of_its_spin_eV": 0.04, "hole_mass_mₑ": 7.3, "hole_density_of_states_mass_mₑ": 6.3, "effective_density_of_valence_states_at_300_K_per_cm3": 4e+20, "distance_to_the_next_valence_band_of_its_spin_eV": 0.67}, "ground_state": {"method": "r²SCAN", "program": "dft", "energy_above_hull_meV_per_atom": 0, "magnetic_order": "antiferromagnetic", "kind_of_order_is_decided_in_this_method": false}, "notes_on_the_results": {"notes": ["The gap of these bands, 0.97 eV, is well under HSE06's, 2.92, so their edges may be other states than the real ones, or have other shapes.", "The magnetic cell is twice as large as the crystal's primitive cell. That folds the bands, so the next band can be the same one, brought from another wavevector.", "The remaining notes are on the crystal's structure and ground state.", "The magnetic order is undecided, since the lowest states are too close to rank with confidence.", "The gap depends on the order: in r²SCAN and on the same k-points, another state, with a net moment of 2.0 μB per formula unit, has a gap that is 0.26 eV narrower.", "In its magnetic order, a distortion strains the crystal by up to 0.4% and shifts atoms by up to 0.01 Å, which is averaged out in the structure that is given."], "on_the_method": {"known_error": "We have no test on magnets or on bands as narrow as its holes', whose masses depend strongly on the functional, and whose real carriers often hop as small polarons."}}, "run_times": {"this_property": ["r²SCAN single point with band energies, 5 runs (20 atoms, 108 k-points, spin-polarised): from 15 s (bands at 28 k-points) to 2.1 min (bands at 320 k-points) on 16 vCPUs, summing to 6.3 min.", "BoltzTraP2, band interpolation and Boltzmann transport (20 atoms, 10 bands, 420 irreducible k-points): 5 s on 4 vCPUs (Intel Xeon).", "Together these used 1.7 vCPU-hours."]}}